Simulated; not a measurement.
{"formula": "NaCaBeSi2O6F", "space_group": "P2_12_12_1", "property": "spin–orbit splittings at the band edges", "method": {"name": "r²SCAN with spin–orbit coupling", "program": "dft", "known_error": "In our tests on 11 semiconductors with no atom heavier than tellurium, r²SCAN's split-off energies were typically 5% under the measured ones (in Carrier and Wei, arXiv:cond-mat/0403409), while its gaps are usually too narrow, and its spin splittings have had only one test against measurement (Sakano et al., arXiv:1205.3005)."}, "notes": ["The bands, and so the gap, were made self-consistent with spin–orbit coupling, with no atom moved.", "Coordinates of k are in the reciprocal axes of the conventional cell.", "The remaining notes are on the crystal's structure and ground state.", "The gap in r²SCAN is typically 20 to 30% too narrow, by our tests."], "values": {"r²SCAN_gap_without_the_coupling_eV": 6.19, "r²SCAN_gap_with_the_coupling_eV": 6.19, "valence_top_at": "near k = (0.31, 0.48, 0)", "conduction_bottom_at": "Γ", "valence_spin_splitting_meV": 1, "conduction_spin_splitting_meV": 0, "conduction_spin_splitting_coefficient_α_eV_Å": "under 0.05"}, "structure": {"cell": {"a": 7.38, "b": 7.401, "c": 9.941}, "sites": [["Na", "4a", 0.1054, 0.183, 0.2454], ["Ca", "4a", 0.0781, 0.1452, 0.7609], ["Be", "4a", 0.1206, 0.8589, 0.5332], ["Si", "4a", 0.0984, 0.8579, 0.0242], ["Si", "4a", 0.2349, 0.4907, 0.9998], ["O", "4a", 0.0784, 0.4119, 0.903], ["O", "4a", 0.0906, 0.8546, 0.8643], ["O", "4a", 0.1011, 0.4141, 0.4107], ["O", "4a", 0.1458, 0.657, 0.0904], ["O", "4a", 0.1779, 0.6622, 0.5949], ["O", "4a", 0.244, 0.992, 0.0901], ["F", "4a", 0.1232, 0.8519, 0.3738]], "relaxed_in": "r²SCAN", "starting_structure": "a measured one from the Crystallography Open Database"}, "ground_state": {"method": "r²SCAN", "program": "dft", "energy_above_hull_meV_per_atom": 0, "magnetic_order": "none"}, "notes_on_the_results": {"notes": ["Without the coupling, neither edge is a threefold level that lies clear of the other bands, so no split-off energy is given.", "Spins at the valence edge: the band's two branches lie within 1 meV of each other. The edge lies 0.161 Å⁻¹ from the zone-boundary point k = (0.5, 0.5, 0), where time reversal makes them meet, and 17 meV higher than the band there. That is more than the splitting, so the edge has been moved by something else, and no linear coefficient describes it.", "Spins at the conduction edge: the band's two branches lie within 1 meV of each other. Near Γ they have no splitting that is linear in k, or one with a coefficient under 0.05 eV Å."]}, "run_times": {"this_property": ["r²SCAN+SOC single point with band energies (48 atoms, 3×3×3 k-mesh, with a search for the band edges over many further k-points): 4.5 min on 16 vCPUs (AMD EPYC)."]}}